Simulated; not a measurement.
{"formula": "Er3Si3O10F", "space_group": "P2_1/c", "property": "electric field gradients and quadrupole couplings", "method": {"name": "r²SCAN", "program": "our DFT code", "known_error": "In our tests on 74 crystals, 83 quadrupole couplings of various elements lay typically 10% from the measured ones, and within 25% four times in five, though small ones can be far off."}, "notes": ["The gradients are for atoms at rest. Vzz is the tensor's principal value of largest size. A coupling is the size of eQVzz/h, for the isotope's tabulated quadrupole moment Q (Stone, IAEA, INDC(NDS)-0833, 2021). A site's number counts its element's sites in the structure's order.", "Any hyperfine field from the 4f moments of Er is left out.", "The remaining notes are on the crystal's structure and ground state.", "Er is calculated as trivalent, with its 4f electrons held in the core, so their moment and levels are left out. Its PAW file is pslibrary's, regenerated with an added f projector that was set by agreement with VASP.", "The gap in r²SCAN is usually too narrow, but the 4f levels that are left out, above all Pr's and Tb's, can really lie inside a wide gap, and make the real one narrower still."], "caution": "Some of these results are doubtful; see the notes after them.", "values": {"sites": {"Er1": {"Vzz_1e21_V_per_m2": null}, "Er2": {"Vzz_1e21_V_per_m2": null}, "Er3": {"Vzz_1e21_V_per_m2": null}, "Si1": {"Vzz_1e21_V_per_m2": 2.7, "asymmetry": 0.19}, "Si2": {"Vzz_1e21_V_per_m2": -2.58, "asymmetry": 0.87}, "Si3": {"Vzz_1e21_V_per_m2": 3.02, "asymmetry": 0.76}, "O1": {"Vzz_1e21_V_per_m2": 5.38, "asymmetry": 0.61, "Vzz_axis": "towards a neighbouring Si", "isotope": "17O", "quadrupole_coupling_size_MHz": 3.33, "highest_NQR_line_MHz": 0.939}, "O2": {"Vzz_1e21_V_per_m2": 4.44, "asymmetry": 0.73, "Vzz_axis": "at 16° to its shortest bond (to Si)", "isotope": "17O", "quadrupole_coupling_size_MHz": 2.75, "highest_NQR_line_MHz": 0.761}, "O3": {"Vzz_1e21_V_per_m2": 3.67, "asymmetry": 0.23, "Vzz_axis": "at 14° to its shortest bond (to Si)", "isotope": "17O", "quadrupole_coupling_size_MHz": 2.27, "highest_NQR_line_MHz": 0.675}, "O4": {"Vzz_1e21_V_per_m2": 4.3, "asymmetry": 0.03, "Vzz_axis": "towards a neighbouring Si", "isotope": "17O", "quadrupole_coupling_size_MHz": 2.66, "highest_NQR_line_MHz": 0.799}, "O5": {"Vzz_1e21_V_per_m2": 4.9, "asymmetry": 0.59, "Vzz_axis": "at 13° to its shortest bond (to Si)", "isotope": "17O", "quadrupole_coupling_size_MHz": 3.03, "highest_NQR_line_MHz": 0.858}, "O6": {"Vzz_1e21_V_per_m2": 7.59, "asymmetry": 0.53, "Vzz_axis": "at 22° to its shortest bond (to Si)", "isotope": "17O", "quadrupole_coupling_size_MHz": 4.7, "highest_NQR_line_MHz": 1.34}, "O7": {"Vzz_1e21_V_per_m2": 4.13, "asymmetry": 0.09, "Vzz_axis": "towards a neighbouring Si", "isotope": "17O", "quadrupole_coupling_size_MHz": 2.56, "highest_NQR_line_MHz": 0.766}, "O8": {"Vzz_1e21_V_per_m2": 7.94, "asymmetry": 0.35, "Vzz_axis": "at 28° to its shortest bond (to Si)", "isotope": "17O", "quadrupole_coupling_size_MHz": 4.92, "highest_NQR_line_MHz": 1.44}, "O9": {"Vzz_1e21_V_per_m2": 5.23, "asymmetry": 0.48, "Vzz_axis": "at 13° to its shortest bond (to Si)", "isotope": "17O", "quadrupole_coupling_size_MHz": 3.24, "highest_NQR_line_MHz": 0.933}, "O10": {"Vzz_1e21_V_per_m2": 5.82, "asymmetry": 0.46, "Vzz_axis": "towards a neighbouring Si", "isotope": "17O", "quadrupole_coupling_size_MHz": 3.6, "highest_NQR_line_MHz": 1.04}, "F": {"Vzz_1e21_V_per_m2": -2.8, "asymmetry": 0.11}}}, "structure": {"cell": {"a": 7.269, "b": 11.048, "c": 11.818, "beta": 120.27}, "sites": [["Er", "4e", 0.0966, 0.2275, 0.1891], ["Er", "4e", 0.2444, 0.0317, 0.9816], ["Er", "4e", 0.3056, 0.0985, 0.504], ["Si", "4e", 0.2135, 0.5358, 0.208], ["Si", "4e", 0.2152, 0.5873, 0.741], ["Si", "4e", 0.3773, 0.7438, 0.1092], ["O", "4e", 0.0043, 0.6041, 0.1914], ["O", "4e", 0.0151, 0.1444, 0.8034], ["O", "4e", 0.1499, 0.0244, 0.1369], ["O", "4e", 0.154, 0.0918, 0.6287], ["O", "4e", 0.2128, 0.6801, 0.4813], ["O", "4e", 0.3028, 0.6062, 0.1209], ["O", "4e", 0.3508, 0.5507, 0.8932], ["O", "4e", 0.3865, 0.6795, 0.7316], ["O", "4e", 0.395, 0.2259, 0.3809], ["O", "4e", 0.3974, 0.5206, 0.3621], ["F", "4e", 0.2571, 0.2142, 0.0604]], "relaxed_in": "r²SCAN", "starting_structure": "a measured one from the Crystallography Open Database"}, "ground_state": {"method": "r²SCAN", "program": "our DFT code", "energy_above_hull_meV_per_atom": 0, "magnetic_order_without_4f_moments": "none"}, "notes_on_the_results": {"notes": ["In 10²¹ V/m², Vzz comes out as −14.7 (asymmetry 0.83) at Er1, +16.3 (asymmetry 0.83) at Er2 and −22.9 (asymmetry 0.61) at Er3. That isn't given as a value, since the 4f electrons are frozen as a round shell, which leaves out their own gradient.", "By Löwdin's projections, O10's p orbital along the axis of Vzz holds 1.61 electrons, and the two across it 1.75 each on average; O6's p orbital along the axis of Vzz holds 1.60 electrons, and the two across it 1.79 each on average; O8's p orbital along the axis of Vzz holds 1.59 electrons, and the two across it 1.80 each on average. These counts move charge from anions to cations, so they compare only between sites with like neighbours, and to about 0.03 electron. In our tests such counts followed large changes of a gradient, but not always those of about 10%.", "Where the asymmetry is near 1, Vzz's sign and axis say little."]}, "run_times": {"this_property": ["Our DFT code, r²SCAN single point with electric field gradients (68 atoms, 48 k-points): 55 s on 16 vCPUs (AMD EPYC).", "Our DFT code, r²SCAN single point (68 atoms, 48 k-points): 85 s on 16 vCPUs (AMD EPYC).", "Together these used 37 vCPU-minutes."]}}